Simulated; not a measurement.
{"formula": "TiRuRh6", "space_group": "P4/mmm", "property": "optical response and colour of a metal", "method": {"name": "r²SCAN", "program": "dft", "known_error": "In our tests on 21 metals, its reflectance near 633 nm missed the measured one by 4 percentage points in the median, but by 19 to 28 in copper, TiN and AuAl₂, and in an earlier test by 38 in VN."}, "notes": ["The spectrum is that of independent particles, without local fields or spin–orbit coupling. The free electrons' damping isn't calculated, but taken as 0.1 eV. The transitions between bands are smeared by 0.1 eV, and their lifetimes, which would smooth peaks and dips, are left out.", "A reflectance is a flat surface's at normal incidence, and the colour is that of its mirror reflection in daylight. They and ε are means over polarisations. The film is free-standing and has that mean ε, and the sunlight is AM1.5G. The sphere is far smaller than the wavelength, and a value for a range is a mean over photon energy.", "These are the figures of the magnetic order that is given, and can change much with that order. The plasma energy and colour can be far off if the moments are false.", "The lowest plasmon is taken as the first energy at which ε₁ rises through zero with an ε₂ under 2, or under 5 if that zero is sharp. The strongest peak of energy loss can lie far higher. Over 8 eV ε₁ often grazes zero, so the plasmon can be many eV wide, and another zero could have counted. Its energy hasn't been tested against measurement.", "The remaining notes are on the crystal's structure and ground state.", "r²SCAN can give a metal moments that are too large, or that the real one lacks, and can choose the wrong order."], "caution": "The crystal's structure or ground state is in some doubt; see the notes after the results.", "values": {"unscreened_plasma_energy_of_free_electrons_eV": 5.65, "polarisation_of_plasmon_and_onset": "none, as they are those of the mean ε", "lowest_plasmon_eV": 9.43, "interband_onset_eV": null, "reflectance_percent": {"450 nm": 73, "550 nm": 74, "633 nm": 74, "650 nm": 73}, "permittivity_at_633_nm": {"ε1": -20, "ε2": 50}, "interband_ε2": {"0.5 eV": 138, "0.75 eV": 115, "1 eV": 75, "1.25 eV": 60, "1.5 eV": 55, "2 eV": 48, "3 eV": 23, "5 eV": 5.7}, "plasmonic_quality_−ε1/ε2_at_633_nm": 0.39, "colour_CIELAB": {"L*": 89, "a*": 0, "b*": 1, "C*": 1}, "sunlight_absorbed_by_an_opaque_piece_percent": 25, "daylight_through_a_10_nm_film_percent": 8, "width_of_hyperbolic_range_eV": 0.0, "absorption_of_a_small_sphere_in_water_um2_per_um3": {"400 to 700 nm": 6.7, "700 to 1350 nm": 2.3}, "mean_interband_ε2_from_800_to_2500_nm": 85}, "structure": {"cell": {"a": 5.388, "c": 3.822}, "sites": [["Ti", "1a", 0, 0, 0], ["Ru", "1c", 0.5, 0.5, 0], ["Rh", "2f", 0, 0.5, 0], ["Rh", "4k", 0.252, 0.252, 0.5]], "relaxed_in": "r²SCAN", "starting_structure": "a calculated one from the Alexandria database"}, "ground_state": {"method": "r²SCAN", "program": "dft", "energy_above_hull_meV_per_atom": 50, "magnetic_order": "ferromagnetic"}, "notes_on_the_results": {"notes": ["The free electrons' plasma energy is 5.65 eV (5.7 across c and 5.6 along c). With the transitions between bands, the lowest plasmon lies at 9.43 eV, where the mean ε₁ rises through zero and ε₂, with the free electrons' part, is 1.2.", "The mean ε₂ of the transitions between bands is already over 1 at 0.3 eV, the lowest energy that is looked at, so no onset is given. A clear window, in which it stays under 1 just above the plasmon, is looked for only where the plasmon lies under 5 eV.", "At 633 nm, depending on the polarisation, it reflects 72% across c and 77% along c, a contrast of 5 points.", "The absorption of a small sphere of it in water has no strong, clear peak between 0.5 and 5 eV, but rises to 55 μm² per μm³ by 5 eV. The sphere's plasmon needs ε₁ near −3.5 and a small ε₂.", "The remaining notes are on the crystal's structure and ground state.", "The ground state leaves out spin–orbit coupling, which is strong on Ru, and can change or remove the moments, and with them the order and any gap."]}, "run_times": {"this_property": ["r²SCAN single point with independent-particle optics (8 atoms, 896 k-points, 448-point k-mesh for the optics, 144 bands, k·p interpolation between the k-points, spin-polarised): 3.4 min on 4 vCPUs (AMD EPYC)."]}}